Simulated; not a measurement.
{"material": "amorphous Fe₆₉Co₁₈Y₁₃", "nominal_atomic_percent": {"Co": 18.0, "Fe": 69.0, "Y": 13.0}, "how_its_cells_were_made": "The learned potential PET-OMat-S 1.0 cooled 4 melts of about 100 atoms (starting temperature 1700 to 1900 K) at 13 to 15 K/ps, with its pressure corrected to DFT's, to 45% of their starting temperature, and then to 300 K in a few ps. VASP, in r²SCAN at one k-point, with collinear spin from a ferromagnetic start, then relaxed each glass's atoms and volume at 0 K. So fast a quench leaves more disorder than a real glass has, and the composition may really crystallise or unmix.", "cell": "Number 4 of 4. One cell's values scatter about the glass's.", "atoms_in_the_cell": {"Co": 19, "Fe": 71, "Y": 13}, "structure": {"method": "A learned potential's quench, relaxed in r²SCAN by VASP.", "cubic_cell_side_angstrom": 11.336, "positions_angstrom": {"Co": [[2.85, 3.91, 5.89], [0.56, 5.72, 5.4], [8.84, 8.51, 4.5], [7.16, 3.4, 1.81], [0.9, 10.63, 5.16], [3.22, 2.27, 3.01], [0.39, 10.19, 7.72], [9.02, 3.89, 0.19], [8.22, 1.52, 0.8], [1.37, 8.89, 11.29], [7.85, 1.56, 3.26], [2.84, 6.84, 5.49], [7.92, 7.4, 2.21], [5.71, 0.42, 4.08], [10.85, 5.81, 8.04], [8.75, 1.87, 9.82], [9.27, 10.67, 8.32], [4.32, 5.28, 7.21], [9.97, 8.08, 8.32]], "Fe": [[2.38, 9.32, 6.37], [5.41, 0.3, 6.39], [9.34, 11.17, 10.85], [8.5, 6.09, 8.69], [6.49, 8.23, 3.99], [10.04, 3.89, 9.37], [4.27, 2.34, 10.22], [10.1, 0.44, 1.88], [7.57, 3.61, 8.65], [0.49, 0.09, 11.21], [9.95, 4.78, 4.46], [0.43, 4.02, 0.26], [9.04, 4.35, 6.74], [6.89, 5.24, 6.97], [3.99, 5.96, 1.43], [0.41, 8.0, 4.76], [3.03, 8.25, 1.67], [10.97, 0.88, 9.0], [6.68, 2.85, 10.89], [1.3, 7.27, 9.42], [7.82, 6.22, 4.66], [3.37, 5.94, 9.43], [7.72, 3.87, 4.17], [10.54, 2.04, 0.04], [4.26, 7.23, 3.56], [1.09, 4.86, 9.52], [4.73, 3.64, 1.33], [1.77, 6.3, 0.46], [2.58, 2.05, 0.7], [5.5, 4.29, 5.3], [8.96, 1.86, 7.5], [10.95, 9.55, 9.84], [0.75, 7.76, 7.14], [9.72, 2.98, 2.56], [1.77, 1.6, 4.73], [4.58, 9.78, 7.88], [5.8, 6.6, 8.6], [1.9, 5.66, 7.41], [11.21, 5.14, 2.29], [1.93, 6.35, 3.24], [2.18, 9.35, 8.84], [5.66, 7.89, 1.67], [6.06, 5.51, 2.95], [10.06, 7.05, 3.25], [4.67, 9.1, 5.48], [1.4, 2.42, 9.92], [9.41, 2.43, 5.16], [10.18, 9.3, 6.24], [8.65, 5.24, 2.27], [5.63, 2.78, 3.48], [4.67, 9.73, 3.03], [3.61, 7.59, 7.63], [3.43, 11.12, 4.77], [2.97, 3.62, 8.41], [3.04, 4.24, 10.95], [0.66, 2.25, 2.12], [10.76, 0.56, 6.44], [4.21, 2.13, 5.3], [0.66, 8.03, 2.12], [5.1, 2.9, 7.43], [5.35, 6.69, 5.6], [2.24, 4.22, 1.93], [2.5, 8.86, 4.0], [5.28, 4.34, 9.38], [6.94, 2.33, 5.95], [0.9, 3.73, 4.03], [10.92, 1.03, 4.0], [10.47, 9.51, 0.97], [3.75, 4.65, 3.73], [9.75, 6.78, 6.13], [10.58, 9.8, 3.51]], "Y": [[4.37, 8.24, 10.49], [7.26, 8.42, 7.0], [3.18, 11.13, 10.51], [6.53, 0.55, 9.02], [7.85, 8.77, 10.29], [7.8, 10.08, 2.13], [8.19, 11.12, 5.37], [10.27, 6.64, 11.19], [2.6, 0.82, 7.43], [1.76, 10.92, 2.32], [0.29, 3.22, 6.99], [6.73, 5.7, 11.33], [5.43, 0.84, 1.32]]}}, "density": {"method": "The volume that VASP's r²SCAN gave after the learned potential's quench.", "known_error": "Against 31 measured amorphous metals it was 3% high on average, and its root-mean-square error in a change was 9%.", "g_per_cm3": 7.11}}